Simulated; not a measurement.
{"material": "amorphous SiO₂/largely crystalline HfO₂ with an oxide layer of 50% Pb and 50% Sr", "family": "dipole layers between amorphous silica and largely crystalline hafnia", "design": {"dopant": "Sr", "codopant": "Pb", "share": 50}, "added_cations_1e14_per_cm2": {"Pb": 3.63, "Sr": 3.63}, "method": "Learned potentials made this structure. NEP89 quenched the two films, and PET-MAD relaxed them, and then, with every mass set to 25 u, melted the middle of the stack at 5000 K, held it at 3200 K for 4.5 ps, cooled it to 1400 K in 9 ps and then to 100 K, and relaxed it. r²SCAN at 500 eV (PAW, Γ point, dipole correction) then relaxed it for up to 12 steps, towards 0.12 eV/Å. Atoms tagged 0 stayed where the potentials put them, and those tagged 2 moved as one body. The undoped stacks' and crystalline oxides' values were calculated beforehand in the DFT code, with the same PAW files. A threshold shift is the vacuum step of a blank, which is the same stack with a layer of HfO₂, less this stack's.", "check_against_measurements": "This method missed its check: for six elements, differences between mean shifts were 0.32 V off, where 0.25 was allowed and predicting no change gives 0.44. That supports a large change's direction, and not its size. The other quantities are unchecked. No measured shift was compared for Pb. Measured with Sr alone, in other stacks: the most negative of five caps of unknown dose (Kirsch et al., Applied Physics Letters, 2008), whose shifts were 0.25 to 0.6 V in size (Sivasubramani et al., VLSI Symposium 2007).", "limits": "There is no silicon channel, gate metal or fixed charge, and the layer was put at the interface by hand. The potentials have no explicit long-range electrostatics. PET-MAD's energies favour large dipoles more than r²SCAN's do, so it probably exaggerates differences between layers. The slab's free faces can set its gap. The melt's height is fixed by an assumed volume for each oxide, which the added thickness mostly repeats.", "note": "This is one small glass. Its step scatters from glass to glass by 0.6 to 1.2 V, depending on the layer, so only the mean of many is a prediction. A state's shares are as the DFT code divides it among the atoms, and another division would give other shares.", "zero_of_the_shifts": "The blank only adds HfO₂ to HfO₂, which should shift nothing, yet its vacuum step lies 0.26 ± 0.05 V from that of the stack with no layer, for an unknown cause. So the zero of these shifts is unsure by about that much, and those from the blank were mostly more negative than the measured ones.", "threshold_shift_of_all_cells_V": {"mean": -1.064, "standard_error": 0.081, "cells": 126, "mean_from_the_stack_with_no_layer": -0.791}, "r2SCAN": {"vacuum_step_hafnia_less_silica_eV": 0.257, "slab_gap_eV": 3.587, "highest_filled_state_shares": {"O": 0.87, "Si": 0.0, "Hf": 0.04, "Pb": 0.09, "Sr": 0.0}, "lowest_empty_state_shares": {"O": 0.44, "Si": 0.01, "Hf": 0.11, "Pb": 0.43, "Sr": 0.01}, "threshold_shift_V": -2.098, "largest_force_left_eV_per_angstrom": 0.117, "dopants": {"Pb": {"effective_coordination_number": 4.11, "oxygen_bond_angstrom": 2.412, "share_of_its_oxygens_on_Si": 0.47, "share_of_its_oxygens_on_Hf": 0.59}, "Sr": {"effective_coordination_number": 5.79, "oxygen_bond_angstrom": 2.574, "share_of_its_oxygens_on_Si": 0.72, "share_of_its_oxygens_on_Hf": 0.48}}, "Si_O_Si_bridges": 41, "oxygens_on_one_Si": 14, "O_O_bonds": 0}, "structure_from_the_learned_potentials": {"cell_angstrom": [10.5, 10.5, 30.0], "elements": "O Si O Si O O Si Si O Si O Si O O O O Si O O O O Si Si O O O Si O O O O O Si O O O O Si O O O O Si O O Si Si Si O O O Si O O Si O O O O O O Si Si O O O O O Si Si Si Si O Hf O O Hf O O O Hf Hf O O O Hf O Hf O Hf O O Hf O O O O Hf O O O O O Hf Hf O O Hf Hf O O Hf Hf O Hf O O Hf O O O O O O O O Hf O Hf O Hf O O O O O O Hf O O O Hf Hf Hf O Pb Pb Sr Sr O Pb Sr O O O O O Pb O Sr", "tags": "0011100001111100010101111001100101010111011010111111001101100000000000111122222221121211112122221211111121212222222221211112222111221212111121111111111111111111", "positions_angstrom": [[10.264, 2.8, 5.758], [2.263, 7.018, 7.302], [7.815, 6.422, 16.208], [9.29, 10.475, 15.217], [4.138, 7.402, 10.866], [3.798, 2.827, 8.547], [10.419, 5.594, 7.798], [8.931, 3.667, 6.266], [3.517, 6.931, 6.299], [3.483, 8.783, 11.402], [5.22, 2.053, 10.422], [4.095, 3.218, 10.053], [8.202, 4.149, 11.904], [0.324, 0.379, 11.262], [2.628, 7.058, 8.883], [5.298, 7.05, 8.123], [6.586, 6.3, 8.715], [9.737, 10.128, 13.631], [7.691, 7.498, 8.78], [8.905, 6.534, 11.0], [1.378, 5.684, 7.119], [0.118, 0.791, 12.829], [3.375, 7.937, 14.538], [9.168, 2.498, 10.251], [9.774, 8.759, 10.344], [4.754, 1.205, 6.606], [3.985, 2.627, 6.943], [4.131, 10.097, 10.726], [1.491, 1.16, 13.489], [5.816, 10.239, 8.576], [1.142, 0.468, 6.388], [2.937, 9.218, 15.441], [9.658, 3.0, 8.828], [0.081, 6.246, 16.563], [2.437, 2.69, 6.394], [2.093, 6.934, 14.443], [10.167, 6.987, 8.574], [7.582, 5.663, 11.571], [4.214, 4.881, 9.876], [4.733, 7.218, 15.057], [7.506, 3.908, 5.48], [1.84, 8.781, 11.088], [5.54, 0.338, 10.175], [3.308, 9.922, 7.698], [0.467, 3.912, 11.608], [5.055, 7.336, 6.536], [0.653, 9.638, 10.308], [9.07, 7.473, 9.649], [6.656, 5.652, 10.218], [9.525, 2.056, 12.768], [6.698, 0.087, 11.2], [9.102, 6.405, 17.203], [1.452, 8.335, 6.794], [1.031, 9.946, 8.794], [3.305, 6.217, 10.137], [8.873, 5.302, 18.434], [5.306, 8.948, 6.312], [2.166, 5.704, 11.218], [6.914, 6.189, 12.886], [5.923, 6.235, 5.67], [10.247, 4.506, 8.98], [1.723, 9.815, 7.373], [6.281, 4.722, 6.242], [6.855, 5.044, 7.731], [4.933, 3.802, 6.314], [8.547, 2.899, 7.649], [9.44, 5.187, 6.576], [0.447, 2.175, 8.243], [0.943, 2.064, 6.673], [4.836, 10.209, 7.27], [2.018, 4.213, 11.997], [9.534, 3.247, 11.656], [2.986, 2.576, 19.276], [2.521, 6.966, 20.345], [0.614, 6.581, 24.456], [0.608, 9.022, 24.518], [9.363, 2.635, 24.095], [2.359, 6.63, 22.498], [4.109, 6.58, 24.455], [2.36, 1.382, 22.514], [2.359, 7.876, 24.087], [2.767, 2.318, 17.287], [9.172, 0.01, 18.557], [9.36, 9.355, 22.705], [10.266, 5.334, 13.957], [5.862, 2.634, 24.095], [4.125, 0.197, 20.761], [5.813, 1.111, 20.316], [9.193, 7.71, 18.263], [4.041, 4.374, 19.177], [5.857, 6.634, 22.497], [4.053, 3.852, 17.191], [0.612, 5.217, 22.98], [2.36, 4.1, 22.698], [7.611, 9.023, 24.52], [0.611, 3.779, 24.514], [7.523, 0.221, 20.911], [9.36, 7.878, 24.088], [5.726, 3.018, 19.889], [2.756, 5.85, 18.754], [6.291, 8.066, 18.462], [7.677, 5.261, 20.792], [8.797, 2.717, 19.671], [9.163, 6.572, 20.262], [4.11, 10.469, 22.996], [4.297, 7.971, 20.356], [9.363, 6.63, 22.501], [1.192, 5.16, 15.131], [7.612, 10.47, 22.998], [5.862, 4.105, 22.7], [7.612, 1.337, 24.473], [2.361, 2.632, 24.096], [0.61, 10.469, 22.996], [9.364, 4.1, 22.696], [7.614, 5.217, 22.977], [0.614, 1.335, 24.472], [4.108, 9.021, 24.516], [9.241, 0.958, 20.298], [4.112, 1.335, 24.471], [4.164, 1.123, 16.487], [4.112, 5.435, 20.915], [8.068, 1.061, 15.242], [7.744, 7.883, 20.586], [5.862, 9.359, 22.708], [7.614, 3.78, 24.51], [5.861, 1.386, 22.514], [5.86, 7.877, 24.087], [3.604, 8.708, 13.026], [7.694, 9.293, 17.825], [5.791, 2.499, 14.754], [4.11, 5.216, 22.979], [2.359, 9.355, 22.705], [6.326, 9.788, 16.284], [9.361, 1.381, 22.515], [0.553, 0.335, 20.875], [7.609, 6.582, 24.451], [1.832, 0.616, 18.078], [2.27, 0.218, 19.945], [0.582, 6.111, 20.714], [8.905, 9.114, 16.009], [4.11, 3.778, 24.512], [7.349, 4.0, 19.072], [6.241, 1.462, 16.341], [5.951, 6.97, 20.262], [1.888, 8.792, 19.563], [9.8, 2.431, 16.976], [3.507, 0.643, 14.166], [5.776, 4.873, 15.844], [0.763, 9.005, 17.269], [6.333, 0.472, 18.483], [6.956, 7.906, 14.518], [6.994, 1.795, 12.841], [2.327, 4.295, 13.543], [2.951, 3.121, 11.2], [0.072, 0.605, 15.948], [7.044, 3.102, 17.264], [5.834, 5.42, 18.793], [4.482, 9.17, 17.573], [1.34, 3.374, 16.271], [0.303, 7.18, 12.646]]}, "structure_after_r2SCAN": {"cell_angstrom": [10.5, 10.5, 30.0], "elements": "O Si O Si O O Si Si O Si O Si O O O O Si O O O O Si Si O O O Si O O O O O Si O O O O Si O O O O Si O O Si Si Si O O O Si O O Si O O O O O O Si Si O O O O O Si Si Si Si O Hf O O Hf O O O Hf Hf O O O Hf O Hf O Hf O O Hf O O O O Hf O O O O O Hf Hf O O Hf Hf O O Hf Hf O Hf O O Hf O O O O O O O O Hf O Hf O Hf O O O O O O Hf O O O Hf Hf Hf O Pb Pb Sr Sr O Pb Sr O O O O O Pb O Sr", "tags": "0011100001111100010101111001100101010111011010111111001101100000000000111122222221121211112122221211111121212222222221211112222111221212111121111111111111111111", "positions_angstrom": [[10.264, 2.8, 5.758], [2.263, 7.018, 7.302], [7.666, 6.864, 15.757], [9.079, 10.786, 14.903], [4.15, 7.477, 10.807], [3.798, 2.827, 8.547], [10.419, 5.594, 7.798], [8.931, 3.667, 6.266], [3.517, 6.931, 6.299], [3.443, 8.855, 11.295], [5.273, 2.079, 10.365], [4.142, 3.263, 10.035], [8.246, 4.264, 11.86], [0.349, 0.495, 11.158], [2.628, 7.058, 8.883], [5.298, 7.05, 8.123], [6.586, 6.3, 8.715], [9.701, 10.256, 13.418], [7.691, 7.498, 8.78], [8.848, 6.663, 11.041], [1.378, 5.684, 7.119], [0.138, 0.945, 12.713], [3.247, 8.198, 14.353], [9.134, 2.565, 10.258], [9.738, 8.835, 10.309], [4.754, 1.205, 6.606], [3.985, 2.627, 6.943], [4.04, 10.173, 10.572], [1.5, 1.339, 13.37], [5.816, 10.239, 8.576], [1.142, 0.468, 6.388], [2.764, 9.487, 15.205], [9.658, 3.0, 8.828], [-0.087, 6.798, 16.043], [2.437, 2.69, 6.394], [1.987, 7.203, 14.14], [10.167, 6.987, 8.574], [7.553, 5.742, 11.583], [4.268, 4.919, 9.802], [4.596, 7.488, 14.894], [7.506, 3.908, 5.48], [1.791, 8.816, 11.082], [5.505, 0.343, 10.139], [3.308, 9.922, 7.698], [0.569, 3.874, 11.492], [5.055, 7.336, 6.536], [0.635, 9.681, 10.299], [9.07, 7.51, 9.648], [6.658, 5.664, 10.212], [9.542, 2.187, 12.726], [6.631, 0.031, 11.176], [8.952, 6.886, 16.741], [1.452, 8.335, 6.794], [1.031, 9.946, 8.794], [3.348, 6.245, 10.117], [8.719, 5.781, 17.955], [5.306, 8.948, 6.312], [2.23, 5.726, 11.16], [6.808, 6.213, 12.88], [5.923, 6.235, 5.67], [10.247, 4.506, 8.98], [1.723, 9.815, 7.373], [6.281, 4.722, 6.242], [6.855, 5.044, 7.731], [4.933, 3.802, 6.314], [8.547, 2.899, 7.649], [9.44, 5.187, 6.576], [0.447, 2.175, 8.243], [0.943, 2.064, 6.673], [4.836, 10.209, 7.27], [2.066, 4.296, 11.962], [9.582, 3.378, 11.629], [2.91, 3.044, 18.821], [2.292, 7.489, 19.859], [0.356, 7.188, 23.967], [0.351, 9.63, 24.028], [9.105, 3.242, 23.606], [2.102, 7.237, 22.008], [3.851, 7.187, 23.965], [2.103, 1.99, 22.024], [2.102, 8.483, 23.597], [2.606, 2.753, 16.862], [8.902, 0.562, 18.121], [9.102, 9.962, 22.215], [10.24, 5.439, 13.661], [5.604, 3.242, 23.606], [3.884, 0.732, 20.312], [5.537, 1.698, 19.86], [9.052, 8.172, 17.831], [3.839, 4.931, 18.633], [5.599, 7.241, 22.007], [3.798, 4.363, 16.658], [0.355, 5.825, 22.49], [2.102, 4.708, 22.209], [7.353, 9.63, 24.03], [0.353, 4.387, 24.024], [7.255, 0.828, 20.432], [9.102, 8.486, 23.598], [5.541, 3.589, 19.415], [2.512, 6.396, 18.236], [6.024, 8.438, 17.942], [7.416, 5.859, 20.286], [8.611, 3.292, 19.185], [8.954, 7.114, 19.782], [3.853, 11.077, 22.506], [4.087, 8.492, 19.803], [9.105, 7.238, 22.011], [1.129, 5.44, 14.889], [7.354, 11.078, 22.508], [5.604, 4.713, 22.211], [7.354, 1.945, 23.983], [2.103, 3.24, 23.606], [0.353, 11.077, 22.507], [9.106, 4.708, 22.207], [7.356, 5.824, 22.488], [0.356, 1.943, 23.983], [3.851, 9.628, 24.026], [8.984, 1.54, 19.856], [3.854, 1.942, 23.982], [3.987, 1.547, 16.049], [3.862, 5.982, 20.402], [7.85, 1.337, 14.801], [7.533, 8.494, 19.955], [5.604, 9.966, 22.219], [7.356, 4.387, 24.021], [5.603, 1.994, 22.024], [5.602, 8.484, 23.597], [3.662, 8.914, 12.887], [7.491, 9.694, 17.525], [5.632, 2.794, 14.298], [3.852, 5.824, 22.489], [2.102, 9.963, 22.215], [6.141, 10.166, 15.923], [9.104, 1.989, 22.025], [0.289, 0.899, 20.403], [7.351, 7.19, 23.961], [1.545, 1.167, 17.676], [2.025, 0.785, 19.531], [0.357, 6.63, 20.236], [8.667, 9.455, 15.702], [3.852, 4.385, 24.022], [7.133, 4.533, 18.556], [6.068, 1.82, 15.937], [5.736, 7.464, 19.776], [1.664, 9.337, 19.149], [9.545, 2.812, 16.608], [3.568, 0.888, 13.825], [5.641, 5.181, 15.166], [0.646, 9.464, 16.878], [6.049, 0.922, 18.065], [6.66, 8.358, 14.276], [6.956, 1.979, 12.514], [2.365, 4.425, 13.512], [3.062, 3.188, 11.234], [-0.164, 0.982, 15.587], [6.824, 3.518, 16.807], [5.616, 5.924, 18.294], [4.247, 9.628, 17.358], [1.062, 3.78, 16.076], [-0.221, 7.676, 12.96]]}, "run_times": ["melt and quench of 2 cells with the learned potential PET-MAD, 64 runs (160 atoms): 3,573 to 6,079 s each on 4 vCPUs (AMD EPYC, Intel Xeon).", "r²SCAN relaxation, 128 runs (160 atoms): 104 to 586 s each on 16 vCPUs (AMD EPYC, Intel Xeon).", "HSE06 single point, 4 runs (160 atoms): 405 to 635 s each on 16 vCPUs (AMD EPYC)."]}